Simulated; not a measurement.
{"defect": "a vacancy of O", "passivant": "F", "model": "The clean cell has 261 atoms and is 11.3 × 11.3 Å in the plane. It repeats 13 Å of orthorhombic Hf₀.₅Zr₀.₅O₂ and 13 Å of amorphous SiO₂, with no vacuum. The crystal's longest axis is normal to the interfaces, so it is polarised along them, and not across them. The glass was melted and quenched between the crystal's faces, with springs to keep the crystal whole, on the learned potential NEP89, and then annealed on the learned potential PET-MAD, while a restraint kept the layers from polarising along the normal. This one was chosen from 8 that r²SCAN relaxed, by their energies, gaps, built-in fields and odd coordinations. It was made with Hf, of which Zr then replaced half, in an ordered pattern. r²SCAN aged it by keeping whichever of 252 local disturbances lowered it, and relaxed its atoms and its period. It is one model of many possible local structures.", "method": "Plane-wave PAW DFT in our DFT code, with waves that fade out about a cutoff of 510 eV and end at 561, the one k-point (¼, ¼, ¼) and 0.01 eV of Gaussian smearing. The meta-GGA r²SCAN and the screened hybrid HSE06 each relaxed all the atoms, at a fixed lattice. The learned potential PET-MAD, which knows no charge, relaxed 36 starts of the bare defect and 46 with the passivant, and proposed their forms. Rough neutral single points, and then the relaxed states' orbitals, suggested which charges could be stable with the Fermi level between about -0.6 and 6.9 eV on HSE06's scale below. No charge past ±4 was tried, nor past ±2 in a cell that differs from the clean one only by an O atom or an added H. r²SCAN relaxed the likeliest forms, and any that were built by rule, with the charge +2, +1, 0, −1 or −2 when bare and +1, 0 or −1 with the passivant. In each charge that the bare defect or the passivated one held, it also relaxed any new form among the lowest two that another learned potential found from those forms and 32 or more distortions. For the bare and the passivated defect that search had two rounds, whose starts and forms are counted together, repeats included. The second had more and other distortions, and handed up to twice as many forms to r²SCAN. HSE06 relaxed the lowest of them, and further starts. Each charge's lowest state was then solved again with a free spin and a search for lower electronic states. A charge counts only if it stays at the defect, and its periodic images are removed by this study's own solution of Komsa and Pasquarello's model for layered dielectrics. The single points are only of the charges that HSE06 holds. So small a cell can't show a shallow level. A layer's band edges are calculated apart, in the same functional on a k-mesh, and lined up by the potential at its inner atoms. They are the bulk material's, and lack a thin layer's confinement, though a monolayer's are those of the lone sheet. A crystal's have r²SCAN's shift from spin–orbit coupling, which nothing else has, and a glass's lie in the tails of its bands. No energy has vibrations or temperature.", "known_errors": "Against 10 measured activation energies of H₂'s reaction with dangling bonds and of the H's loss, with zero-point terms, HSE06 was 0.35 eV off on average (16% of their size). That missed our marks, but beat predicting no change between like cases. The others' mean misses were: HISS 0.36 eV (17%), r²SCAN 0.39 eV (18%). At the Si and Ge of a channel, its barriers counted from H₂ in the gas were on average 0.33 eV too low (21%), and its energies to free an H atom 0.48 eV too high (18%). Some of the measured barriers count from H₂ dissolved in the oxide, which could move that first error by 0.1 eV (6%) either way. Those are all in Si, SiGe, SiC or SiO₂, and no other material's, passivant's or step's energy was checked. r²SCAN's anharmonic X–H stretches were on average 2.6% from 12 measured ones, some of them on free surfaces. That failed our check, as it did no better between like cases than predicting no change. Against 10 measured levels of dangling bonds at Si and SiC under SiO₂, HSE06 was 0.58 eV off on average (28% of the gap). That failed our check, as it did no better between like cases than predicting no change. On Si its +1/0 levels were on average 0.31 eV too low (28%), and its 0/−1 levels 0.13 eV too high (12%). On SiC those of a C adatom over a second-layer C, which may not be the measured centre, were 2.01 eV too high (62%). Against 46 measured levels of main-group defects in bulk crystals, placed in the middle of such stacks' channels, HSE06 gave a value for 43, and was 0.13 eV off on average (7% of the gap). That missed our marks, but beat predicting no change between like cases. Against 24 measured levels of transition metals placed likewise, HSE06 was 0.18 eV off on average (13% of the gap). That passed our check. Against 9 measured levels in insulators, which are less surely assigned, HSE06 gave a value for 7, and was 0.54 eV off on average (8% of the insulator's calculated gap), mostly too low. That missed our marks, but beat predicting no change between like cases. Against 36 measured valence offsets at insulators, HSE06 was 0.73 eV off on average (36% of their size), mostly too low. That missed our marks, but beat predicting no change between like cases. HSE06's isotropic hyperfine couplings were a median of 22% from 9 measured ones. That missed our marks, but beat predicting no change between like cases. A 4×4 k-mesh moved r²SCAN's formation energies of seven defects by up to 0.03 eV (about 1%) in a stack on Si that is 12 Å wide, and a Si vacancy's by 0.18 eV (about 5%) in one of 11 Å. The search for forms had one round unless the method says two, and it can miss a lower one, above all in a glass. After one round, a harder search put some charge over 0.1 eV lower in r²SCAN in 18 of 70 random defects, by 0.55 eV on average (19% of those formation energies) and up to 1.3. After two, a third round did so in 8 of 50 others, by 0.47 eV on average (23% of those formation energies) and up to 1.0. A state with fewer than two unpaired electrons had our DFT code's light search for lower electronic states, and its standard one lowered none of 180 such states. In 139 defects, VASP's r²SCAN levels on the same structures differed by 0.02 eV on average (0.8% of the first layer's HSE06 gap). In 73 cases drawn at random, a wider search from another seed found a passivated form over 0.1 eV lower in r²SCAN for 21, by up to 3.44 eV (74% of its binding energy). In 69 cases, VASP's r²SCAN binding energy on the same structures differed by 0.03 eV on average (0.5%).", "notes": ["The lone interstitial: In HSE06's charge −1 it brings the new bonds Zr22–O81, Zr32–F262, Hf38–F262, Hf39–O94 and Hf47–F262. Charge +1 is lower in part of the gap, with holes in a new bond between two of the stack's anions beside the F.", "Where a charge has rebonded, that goes into its binding and reaction energies too.", "At a level outside the gap of orthorhombic Hf₀.₅Zr₀.₅O₂, one of the two charges would in time give its carrier to those bands. It stays at the defect here, since this thin cell's gap is wider or its own atoms hold it.", "Bare: In HSE06's charge +2 every held start rebonded, so that the defect left the site at which it was made, or spread into the glass. A level to a charge that stayed includes that rearrangement, which needn't be undone when the carrier returns."], "conventions": "Edges, levels and orbitals count from each functional's own valence edge of orthorhombic Hf₀.₅Zr₀.₅O₂, where that layer comes nearest to the bare defect, though a lone interstitial inside that layer counts from the edge at its own place. A built-in field makes that edge vary with depth, which moves any energy that changes the charge. A binding energy is what it takes to remove the passivant, and a reaction energy is negative where passivation gives energy off. An energy at an edge or at mid-gap has the Fermi level there in orthorhombic Hf₀.₅Zr₀.₅O₂, and each defect in its lowest held charge. Atoms keep their numbers in the clean stack, added ones follow those, and z runs across the layers. Each near atom is at its periodic image nearest the defect, so a bond may cross the cell's edge. An IAO charge is an atom's charge in our DFT code's intrinsic atomic orbitals.", "band_edges_eV": {"HSE06": {"orthorhombic Hf₀.₅Zr₀.₅O₂": {"valence": 0.0, "conduction": 5.57}, "amorphous SiO₂": {"valence": -0.59, "conduction": 6.88}}, "HISS": {"orthorhombic Hf₀.₅Zr₀.₅O₂": {"valence": 0.0, "conduction": 6.44}, "amorphous SiO₂": {"valence": -0.64, "conduction": 7.9}}, "TASK": {"orthorhombic Hf₀.₅Zr₀.₅O₂": {"valence": 0.0, "conduction": 5.2}, "amorphous SiO₂": {"valence": -0.59, "conduction": 7.91}}, "r²SCAN": {"orthorhombic Hf₀.₅Zr₀.₅O₂": {"valence": 0.0, "conduction": 4.45}, "amorphous SiO₂": {"valence": -0.5, "conduction": 5.86}}, "G₀W₀ from HSE06, in the bulk crystal, on HSE06's scale, with no like correction to the defect's levels": {"known_error": "G₀W₀'s edges aren't shown to be better than the hybrids'. It has no vertex terms or vibrations, its gap of Si is 1.41 eV, or 26% over the 1.12 measured at room temperature, and a start from r²SCAN made seven crystals' gaps 6 to 15% narrower.", "orthorhombic Hf₀.₅Zr₀.₅O₂": {"valence": -0.77, "conduction": 5.62}}}, "binding_energy_eV": {"against a free F atom": {"with both in charge +1": {"HSE06": 6.89, "HISS": 7.12, "r²SCAN": 7.14}, "with both in charge 0": {"HSE06": 5.8, "HISS": 6.11, "r²SCAN": 6.16}, "with both in charge −1": {"HSE06": 5.43, "HISS": 5.58}, "at the valence edge": {"HSE06": 0.99, "HISS": 0.41, "r²SCAN": 2.07}, "at mid-gap": {"HSE06": 3.77, "HISS": 3.63, "r²SCAN": 4.29}, "at the conduction edge": {"HSE06": 4.95, "HISS": 5.05, "r²SCAN": 5.92}}, "against interstitial F, as found at one place 3.5 Å into the orthorhombic Hf₀.₅Zr₀.₅O₂": {"at the valence edge, with that as the fluoride ion": {"HSE06": 1.47, "r²SCAN": 1.41}, "at mid-gap, with that as the fluoride ion": {"HSE06": 1.47, "r²SCAN": 1.41}, "at the conduction edge, with that as the fluoride ion": {"HSE06": -0.13, "r²SCAN": 0.8}, "at the valence edge, with that in its lowest charge, which in HSE06 is +1": {"HSE06": -2.22, "r²SCAN": -0.63}}}, "reaction_energy_at_mid-gap_eV": {"exchanging atoms with F₂ molecules": {"HSE06": -3.0, "HISS": -2.98, "r²SCAN": -3.44}, "from HF, giving off 1/2 H₂": {"HSE06": -0.09, "HISS": 0.06, "r²SCAN": -0.62}}, "effect on the gap of orthorhombic Hf₀.₅Zr₀.₅O₂": {"bare, it has a deep level in the gap, with a charge that has rebonded; with the passivant, it has a deep level in the gap": ["HSE06", "HISS", "TASK", "r²SCAN"]}, "lowest_held_charges_as_the_Fermi_level_rises_through_that_gap": {"bare": {"HSE06": ["+2", "0", "−2"], "HISS": ["+2", "0", "−2"], "TASK": ["+2", "0", "−2"], "r²SCAN": ["+2", "0", "−2"]}, "passivated": {"HSE06": ["+1", "0"], "HISS": ["+1", "0"], "TASK": ["+1", "0"], "r²SCAN": ["+1", "0"]}}, "charge_transition_levels_eV": {"bare": {"+2/+1, which are never the lowest together in HSE06": {"HSE06": 5.91, "HISS": 6.71, "TASK": 5.52, "r²SCAN": 5.08}, "+2/0": {"HSE06": 4.95, "HISS": 5.69, "TASK": 4.54, "r²SCAN": 4.2}, "+1/0, which are never the lowest together in HSE06": {"HSE06": 3.99, "HISS": 4.67, "TASK": 3.56, "r²SCAN": 3.32}, "0/−1, which are never the lowest together in HSE06": {"HSE06": 5.26, "HISS": 5.96, "TASK": 4.94, "r²SCAN": 4.43}, "0/−2": {"HSE06": 5.14, "HISS": 5.91, "TASK": 4.82, "r²SCAN": 4.33}, "−1/−2, which are never the lowest together in HSE06": {"HSE06": 5.03, "HISS": 5.87, "TASK": 4.69, "r²SCAN": 4.23}}, "passivated": {"+1/0": {"HSE06": 5.08, "HISS": 5.68, "TASK": 4.86, "r²SCAN": 4.31}, "0/−1": {"HSE06": 5.63, "HISS": 6.49, "TASK": 5.28}}}, "agreement_of_the_functionals": {"spread_of_the_binding_energy_at_mid-gap": "0.66 eV, or 18% of HSE06's binding energy", "all_give_the_reaction_with_the_elements_one_sign": true}, "bare_at_mid-gap_in_HSE06": [{"charge": "+2", "net_spin_moment_mu_B": 0, "atoms": [{"atom": "Hf46", "bonds_angstrom": {"O225": 1.977, "O243": 1.981, "O117": 2.012, "O233": 2.114, "O103": 2.19, "O98": 2.308}, "iao_charge": 1.57, "iao_charge_in_the_clean_stack": 1.56}, {"atom": "Zr41", "bonds_angstrom": {"O120": 2.094, "O243": 2.097, "O92": 2.111, "O214": 2.117, "O107": 2.152, "O190": 2.187, "O241": 2.348}, "iao_charge": 1.64, "iao_charge_in_the_clean_stack": 1.62}, {"atom": "Hf37", "bonds_angstrom": {"O83": 2.06, "O80": 2.093, "O107": 2.143, "O66": 2.185, "O118": 2.213, "O98": 2.215, "O243": 2.224}, "iao_charge": 1.56, "iao_charge_in_the_clean_stack": 1.55}, {"atom": "Zr42", "bonds_angstrom": {"O106": 2.013, "O118": 2.07, "O130": 2.119, "O132": 2.156, "O98": 2.215, "O197": 2.311}, "iao_charge": 1.69, "iao_charge_in_the_clean_stack": 1.64}, {"atom": "O243", "bonds_angstrom": {"Hf46": 1.981, "Zr41": 2.097, "Hf37": 2.224}, "bond_angles_degrees": [103.4, 108.0, 142.8], "iao_charge": -0.78, "iao_charge_in_the_clean_stack": -0.7}, {"atom": "Zr45", "bonds_angstrom": {"O137": 1.909, "O127": 2.049, "O100": 2.081, "O117": 2.113, "O134": 2.124, "O101": 2.263}, "iao_charge": 1.6, "iao_charge_in_the_clean_stack": 1.57}, {"atom": "O225", "bonds_angstrom": {"Si177": 1.63, "Hf46": 1.977}, "bond_angles_degrees": [135.4], "iao_charge": -0.84, "iao_charge_in_the_clean_stack": -0.86}], "distances_across_the_defect_angstrom": {"Zr41–Hf37": 3.39, "Hf46–Hf37": 3.4, "Hf46–Zr41": 3.87}, "new_bonds_angstrom": {"Zr31–O130": 2.75, "Hf37–O243": 2.22, "Zr41–O243": 2.1, "Hf48–O250": 2.81}, "broken_bonds_angstrom": {"Zr42–O243": 3.59, "Zr45–O225": 3.63}, "largest_move_of_a_host_atom_angstrom": {"within 5 Å": 2.9, "beyond": 0.99}, "included_correction_for_periodic_images_eV": 0.12}], "charges_tried_and_not_held_with_the_passivant": {"r²SCAN": {"−1": "an electron lay in the stack's own empty states, wholly or in part"}}, "run_times": ["r²SCAN relaxation in our DFT code, 58 runs (260 to 262 atoms): 131 to 1,664 s each on 16 vCPUs (AMD EPYC, AMD EPYC 9755, AMD EPYC 9R45, Intel Xeon, Intel Xeon 6975P-C, Intel Xeon Platinum 8488C).", "search of the defect's forms with the learned potential PET-MAD, 6 runs (260 to 262 atoms): 225 to 586 s each on 16 vCPUs (AMD EPYC).", "r²SCAN single point with a search for lower states in our DFT code, 13 runs (260 to 262 atoms): 239 to 1,577 s each on 16 vCPUs (AMD EPYC, Intel Xeon, Intel Xeon Platinum 8488C).", "r²SCAN rough single points on the proposed forms in our DFT code, 8 runs (260 to 262 atoms): 112 to 1,906 s each on 16 vCPUs (AMD EPYC, Intel Xeon).", "relaxations with a learned potential, and not DFT, 20 runs (260 to 262 atoms): 6 to 24 s each on one shared H100.", "HSE06 relaxation in our DFT code, 3 runs (261 atoms): 552 to 2,584 s each on 16 vCPUs (AMD EPYC, Intel Xeon).", "HSE06 single point with a search for lower states in our DFT code (261 atoms): 51 s on one H200.", "HSE06 relaxation in our DFT code, 12 runs (260 to 262 atoms): 22 to 46 s each on one H100.", "HSE06 single point with a search for lower states in our DFT code, 5 runs (260 atoms): 54 to 85 s each on one H100.", "HISS single point with a search for lower states in our DFT code, 6 runs (260 to 261 atoms): 70 to 146 s each on one H100.", "TASK single point with a search for lower states in our DFT code, 5 runs (260 atoms): 21 to 34 s each on one H100.", "TASK single point with a search for lower states in our DFT code, 4 runs (261 atoms): 261 to 1,193 s each on 16 vCPUs (AMD EPYC).", "r²SCAN relaxation in our DFT code, 3 runs (261 atoms): 15 to 18 s each on one H100.", "HSE06 relaxation in our DFT code (261 atoms): 2,465 s on 32 vCPUs (Intel Xeon).", "HSE06 single point with a search for lower states in our DFT code, 6 runs (261 to 262 atoms): 1,348 to 4,846 s each on 32 vCPUs (AMD EPYC, AMD EPYC 9755, Intel Xeon).", "HISS single point with a search for lower states in our DFT code, 3 runs (261 atoms): 1,312 to 5,013 s each on 32 vCPUs (AMD EPYC, Intel Xeon).", "r²SCAN single point with a search for lower states in our DFT code (262 atoms): 20 s on one H100."]}